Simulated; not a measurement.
{"material": "amorphous SiO₂/largely crystalline HfO₂ with an oxide layer of 75% Ba and 25% W", "family": "dipole layers between amorphous silica and largely crystalline hafnia", "design": {"dopant": "W", "codopant": "Ba", "share": 75}, "added_cations_1e14_per_cm2": {"Ba": 5.44, "W": 1.81}, "method": "Learned potentials made this structure. NEP89 quenched the two films, and PET-MAD relaxed them, and then, with every mass set to 25 u, melted the middle of the stack at 5000 K, held it at 3200 K for 4.5 ps, cooled it to 1400 K in 9 ps and then to 100 K, and relaxed it. r²SCAN at 500 eV (PAW, Γ point, dipole correction) then relaxed it for up to 12 steps, towards 0.12 eV/Å. Atoms tagged 0 stayed where the potentials put them, and those tagged 2 moved as one body. The undoped stacks' and crystalline oxides' values were calculated beforehand in the DFT code, with the same PAW files. A threshold shift is the vacuum step of a blank, which is the same stack with a layer of HfO₂, less this stack's.", "check_against_measurements": "This method missed its check: for six elements, differences between mean shifts were 0.32 V off, where 0.25 was allowed and predicting no change gives 0.44. That supports a large change's direction, and not its size. The other quantities are unchecked. No measured shift was compared for Ba. No measured shift was compared for W.", "limits": "There is no silicon channel, gate metal or fixed charge, and the layer was put at the interface by hand. The potentials have no explicit long-range electrostatics. PET-MAD's energies favour large dipoles more than r²SCAN's do, so it probably exaggerates differences between layers. The slab's free faces can set its gap. The melt's height is fixed by an assumed volume for each oxide, which the added thickness mostly repeats.", "note": "This is one small glass. Its step scatters from glass to glass by 0.6 to 1.2 V, depending on the layer, so only the mean of many is a prediction. A state's shares are as the DFT code divides it among the atoms, and another division would give other shares.", "zero_of_the_shifts": "The blank only adds HfO₂ to HfO₂, which should shift nothing, yet its vacuum step lies 0.26 ± 0.05 V from that of the stack with no layer, for an unknown cause. So the zero of these shifts is unsure by about that much, and those from the blank were mostly more negative than the measured ones.", "threshold_shift_of_all_cells_V": {"mean": -1.109, "standard_error": 0.077, "cells": 126, "mean_from_the_stack_with_no_layer": -0.844}, "r2SCAN": {"vacuum_step_hafnia_less_silica_eV": -1.509, "slab_gap_eV": 3.626, "highest_filled_state_shares": {"Si": 0.0, "O": 0.95, "Hf": 0.02, "Ba": 0.02, "W": 0.0}, "lowest_empty_state_shares": {"Si": 0.0, "O": 0.4, "Hf": 0.09, "Ba": 0.02, "W": 0.49}, "threshold_shift_V": -0.035, "largest_force_left_eV_per_angstrom": 0.851, "dopants": {"Ba": {"effective_coordination_number": 5.21, "oxygen_bond_angstrom": 2.682, "share_of_its_oxygens_on_Si": 0.48, "share_of_its_oxygens_on_Hf": 0.4}, "W": {"effective_coordination_number": 4.57, "oxygen_bond_angstrom": 1.86, "share_of_its_oxygens_on_Si": 0.18, "share_of_its_oxygens_on_Hf": 0.45}}, "Si_O_Si_bridges": 43, "oxygens_on_one_Si": 10, "O_O_bonds": 0}, "structure_from_the_learned_potentials": {"cell_angstrom": [10.5, 10.5, 30.0], "elements": "Si O Si Si Si O O O O Si O O Si O O O O O Si O O Si O O Si Si O Si O Si O O O O Si O O Si O Si O O O Si Si O Si Si Si O Si O O O Si O O O O O O O O Si O O O O O Si O O Hf O Hf O O O O O O Hf O O O Hf Hf O Hf O O Hf Hf Hf O O Hf O Hf O O Hf Hf Hf O Hf O O O Hf O O Hf Hf Hf O O O O O O Hf O O Hf O O O O O O O O O O Hf O O Hf Hf O O O O O O Ba O O O Ba W Ba Ba O O Ba O O Ba O O W O", "tags": "00001001110001000001110011011001110110111000011011000011100110111100100022121212221221212222211121112112212222112212212112211122222111111211111111111111111111111111", "positions_angstrom": [[8.664, 9.329, 6.309], [10.185, 8.838, 6.248], [7.684, 6.596, 6.162], [7.259, 2.282, 8.588], [8.927, 8.352, 11.215], [2.057, 10.131, 6.23], [5.978, 1.662, 7.795], [2.58, 6.016, 11.622], [4.764, 7.506, 11.992], [2.803, 2.382, 9.113], [9.453, 3.037, 5.316], [3.985, 9.291, 7.706], [4.941, 5.082, 6.336], [10.2, 0.167, 9.535], [10.035, 4.465, 7.565], [1.264, 8.725, 8.294], [8.048, 9.364, 7.829], [1.68, 3.224, 8.362], [7.469, 8.053, 8.629], [3.444, 9.601, 12.709], [3.593, 7.323, 9.595], [1.91, 10.07, 12.432], [6.226, 5.941, 5.819], [8.746, 0.332, 5.699], [5.225, 4.385, 9.267], [3.973, 6.524, 10.966], [8.416, 2.32, 7.473], [9.114, 0.76, 10.629], [4.189, 3.167, 9.321], [5.539, 1.998, 6.249], [4.389, 0.881, 5.978], [0.083, 5.744, 12.604], [8.672, 7.534, 12.563], [7.757, 1.297, 9.784], [3.386, 0.126, 7.02], [2.288, 1.986, 10.551], [0.664, 4.951, 10.062], [2.026, 5.938, 6.183], [8.694, 9.933, 11.519], [4.813, 9.177, 11.923], [6.717, 3.672, 9.288], [6.88, 1.986, 5.326], [7.811, 8.13, 5.561], [4.512, 8.522, 9.007], [0.859, 4.606, 8.479], [9.378, 1.886, 11.7], [2.612, 2.429, 12.064], [1.22, 8.806, 6.673], [1.188, 5.148, 11.604], [4.996, 5.306, 10.573], [9.922, 4.499, 5.936], [8.8, 5.603, 5.54], [1.813, 5.718, 7.784], [5.887, 7.891, 8.488], [10.34, 3.66, 17.632], [1.605, 3.72, 12.32], [6.027, 9.91, 12.632], [4.932, 5.23, 7.939], [3.539, 5.602, 5.717], [1.778, 9.783, 10.806], [4.102, 2.696, 12.449], [0.9, 5.006, 5.419], [4.771, 9.516, 10.294], [0.682, 9.344, 9.707], [10.318, 8.144, 10.407], [7.773, 7.914, 10.177], [4.967, 3.49, 6.025], [1.839, 7.519, 5.93], [1.873, 1.192, 12.856], [8.409, 1.913, 5.902], [7.998, 6.759, 7.777], [3.024, 1.074, 8.263], [6.324, 5.188, 23.158], [7.436, 3.438, 22.868], [4.881, 0.053, 20.563], [10.157, 10.436, 22.671], [8.247, 10.247, 18.956], [7.766, 1.689, 24.682], [6.053, 6.732, 19.014], [4.957, 1.686, 24.634], [10.156, 3.431, 22.666], [3.66, 10.435, 24.257], [2.975, 5.728, 17.202], [2.187, 10.435, 22.865], [7.437, 10.44, 22.869], [8.951, 6.456, 16.691], [1.072, 1.685, 23.147], [6.124, 5.178, 21.061], [1.074, 8.685, 23.15], [2.515, 8.686, 24.68], [2.515, 1.688, 24.673], [8.912, 3.436, 24.255], [1.074, 5.184, 23.148], [10.08, 3.388, 20.604], [8.983, 1.732, 20.677], [0.143, 5.22, 17.342], [6.325, 8.69, 23.157], [5.416, 9.902, 18.561], [9.969, 6.872, 20.554], [3.706, 4.904, 20.06], [4.908, 10.438, 22.674], [4.79, 6.732, 20.559], [2.09, 5.549, 18.845], [8.911, 10.438, 24.257], [7.768, 5.187, 24.684], [1.826, 8.79, 19.152], [10.209, 1.686, 24.627], [4.958, 5.187, 24.633], [2.186, 6.935, 22.866], [6.321, 1.689, 23.158], [0.726, 7.118, 18.907], [1.063, 1.866, 21.003], [3.66, 6.935, 24.258], [3.658, 3.435, 24.257], [9.627, 10.359, 20.502], [10.154, 6.934, 22.667], [4.958, 8.685, 24.63], [6.211, 3.522, 18.99], [2.515, 5.185, 24.679], [0.575, 0.006, 19.028], [3.171, 1.056, 17.518], [8.914, 6.936, 24.258], [7.768, 8.692, 24.684], [8.641, 8.498, 20.698], [2.049, 1.444, 19.243], [6.069, 1.606, 21.061], [4.907, 6.936, 22.674], [10.21, 5.184, 24.623], [4.907, 3.436, 22.675], [2.187, 3.437, 22.862], [10.21, 8.681, 24.626], [9.771, 7.555, 15.28], [8.71, 6.802, 18.834], [7.573, 8.098, 17.021], [3.145, 7.319, 19.673], [7.378, 8.467, 18.993], [0.869, 5.217, 20.907], [7.436, 6.939, 22.874], [5.022, 3.409, 20.541], [7.466, 5.084, 19.218], [0.706, 8.671, 21.012], [5.796, 8.689, 20.874], [10.066, 2.533, 16.566], [4.66, 8.851, 15.846], [8.812, 5.106, 20.784], [0.866, 9.36, 13.369], [6.38, 2.069, 12.124], [7.403, 6.465, 14.613], [5.508, 0.8, 16.187], [7.507, 5.117, 17.16], [7.541, 1.776, 17.689], [4.38, 10.195, 17.026], [7.602, 9.075, 14.537], [10.299, 2.586, 13.924], [3.797, 1.942, 20.041], [9.1, 3.65, 18.745], [5.324, 6.322, 16.43], [9.53, 4.955, 14.985], [1.107, 3.323, 18.743], [1.739, 7.743, 15.045], [2.664, 9.093, 17.369], [8.059, 4.499, 12.765], [8.799, 5.84, 13.6], [2.997, 10.145, 20.109]]}, "structure_after_r2SCAN": {"cell_angstrom": [10.5, 10.5, 30.0], "elements": "Si O Si Si Si O O O O Si O O Si O O O O O Si O O Si O O Si Si O Si O Si O O O O Si O O Si O Si O O O Si Si O Si Si Si O Si O O O Si O O O O O O O O Si O O O O O Si O O Hf O Hf O O O O O O Hf O O O Hf Hf O Hf O O Hf Hf Hf O O Hf O Hf O O Hf Hf Hf O Hf O O O Hf O O Hf Hf Hf O O O O O O Hf O O Hf O O O O O O O O O O Hf O O Hf Hf O O O O O O Ba O O O Ba W Ba Ba O O Ba O O Ba O O W O", "tags": "00001001110001000001110011011001110110111000011011000011100110111100100022121212221221212222211121112112212222112212212112211122222111111211111111111111111111111111", "positions_angstrom": [[8.664, 9.329, 6.309], [10.185, 8.838, 6.248], [7.684, 6.596, 6.162], [7.259, 2.282, 8.588], [8.929, 8.349, 11.225], [2.057, 10.131, 6.23], [5.978, 1.662, 7.795], [2.639, 5.992, 11.646], [4.911, 7.476, 11.914], [2.832, 2.4, 9.093], [9.453, 3.037, 5.316], [3.985, 9.291, 7.706], [4.941, 5.082, 6.336], [10.159, 0.124, 9.458], [10.035, 4.465, 7.565], [1.264, 8.725, 8.294], [8.048, 9.364, 7.829], [1.68, 3.224, 8.362], [7.469, 8.053, 8.629], [3.322, 9.27, 12.648], [3.601, 7.315, 9.604], [1.967, 10.116, 12.341], [6.226, 5.941, 5.819], [8.746, 0.332, 5.699], [5.256, 4.374, 9.246], [4.028, 6.5, 10.95], [8.416, 2.32, 7.473], [9.111, 0.727, 10.573], [4.23, 3.157, 9.247], [5.539, 1.998, 6.249], [4.389, 0.881, 5.978], [0.174, 5.726, 12.594], [8.696, 7.478, 12.548], [7.74, 1.298, 9.788], [3.386, 0.126, 7.02], [2.421, 2.06, 10.577], [0.722, 4.916, 10.075], [2.026, 5.938, 6.183], [8.656, 9.931, 11.484], [4.776, 9.149, 11.881], [6.749, 3.687, 9.252], [6.88, 1.986, 5.326], [7.811, 8.13, 5.561], [4.512, 8.522, 9.007], [0.859, 4.606, 8.479], [9.49, 1.856, 11.602], [2.822, 2.504, 12.073], [1.22, 8.806, 6.673], [1.259, 5.07, 11.612], [5.022, 5.275, 10.558], [9.922, 4.499, 5.936], [8.8, 5.603, 5.54], [1.813, 5.718, 7.784], [5.887, 7.891, 8.488], [9.989, 2.368, 17.235], [1.706, 3.685, 12.379], [5.897, 9.952, 12.652], [4.932, 5.23, 7.939], [3.539, 5.602, 5.717], [1.791, 9.89, 10.725], [4.291, 2.88, 12.462], [0.9, 5.006, 5.419], [4.731, 9.534, 10.277], [0.678, 9.351, 9.689], [10.362, 8.166, 10.47], [7.803, 7.899, 10.163], [4.967, 3.49, 6.025], [1.839, 7.519, 5.93], [2.283, 1.162, 12.845], [8.409, 1.913, 5.902], [7.998, 6.759, 7.777], [3.024, 1.074, 8.263], [6.024, 3.816, 22.745], [7.136, 2.066, 22.454], [4.545, -1.305, 20.149], [9.858, 9.063, 22.257], [7.93, 8.88, 18.609], [7.467, 0.316, 24.268], [5.717, 5.386, 18.594], [4.658, 0.313, 24.22], [9.856, 2.058, 22.252], [3.36, 9.063, 23.843], [2.835, 4.16, 16.973], [1.888, 9.062, 22.451], [7.138, 9.068, 22.455], [8.654, 5.264, 16.273], [0.773, 0.313, 22.734], [5.846, 3.809, 20.639], [0.774, 7.313, 22.736], [2.216, 7.314, 24.266], [2.215, 0.316, 24.26], [8.612, 2.063, 23.841], [0.774, 3.812, 22.735], [9.75, 2.064, 20.192], [8.703, 0.383, 20.206], [-0.234, 3.875, 16.77], [6.025, 7.317, 22.743], [5.037, 8.545, 18.173], [9.659, 5.516, 20.144], [3.401, 3.54, 19.788], [4.608, 9.066, 22.26], [4.499, 5.354, 20.168], [1.847, 4.151, 18.536], [8.612, 9.065, 23.843], [7.469, 3.814, 24.27], [1.527, 7.399, 18.759], [9.91, 0.314, 24.213], [4.659, 3.814, 24.219], [1.887, 5.563, 22.452], [6.022, 0.316, 22.744], [0.434, 5.71, 18.5], [0.774, 0.514, 20.582], [3.361, 5.562, 23.844], [3.358, 2.063, 23.843], [9.335, 8.983, 20.095], [9.855, 5.562, 22.253], [4.658, 7.313, 24.216], [5.916, 2.206, 18.556], [2.215, 3.813, 24.265], [0.266, -1.384, 18.598], [2.696, -0.284, 16.972], [8.614, 5.563, 23.844], [7.468, 7.319, 24.27], [8.339, 7.129, 20.333], [1.709, 0.088, 18.834], [5.75, 0.237, 20.643], [4.607, 5.563, 22.26], [9.91, 3.811, 24.21], [4.607, 2.063, 22.261], [1.887, 2.065, 22.448], [9.91, 7.308, 24.212], [9.48, 6.57, 15.004], [8.405, 5.494, 18.421], [7.179, 6.826, 16.666], [2.836, 5.954, 19.336], [7.034, 7.121, 18.634], [0.563, 3.837, 20.525], [7.136, 5.567, 22.46], [4.739, 2.033, 20.114], [7.138, 3.787, 18.757], [0.406, 7.305, 20.603], [5.494, 7.331, 20.466], [9.669, 1.21, 16.209], [4.272, 7.768, 15.312], [8.491, 3.778, 20.366], [0.749, 9.658, 13.251], [6.621, 2.205, 12.156], [7.051, 5.811, 13.991], [5.239, -0.413, 15.989], [7.173, 3.925, 16.667], [7.3, 0.424, 17.4], [4.012, 8.959, 16.642], [6.949, 8.335, 14.397], [10.504, 1.916, 13.88], [3.535, 0.587, 19.47], [8.76, 2.395, 18.334], [4.938, 5.101, 15.909], [9.004, 4.109, 14.366], [0.75, 2.012, 18.343], [1.284, 7.502, 14.415], [2.429, 7.694, 17.022], [8.169, 4.623, 11.796], [8.68, 5.523, 13.209], [2.649, 8.828, 19.714]]}, "run_times": ["melt and quench of 2 cells with the learned potential PET-MAD, 64 runs (164 atoms): 1,806 to 5,911 s each on 4 vCPUs (AMD EPYC, Intel Xeon).", "r²SCAN relaxation, 127 runs (164 atoms): 127 to 850 s each on 16 vCPUs (AMD EPYC, Intel Xeon).", "HSE06 single point, 4 runs (164 atoms): 457 to 719 s each on 16 vCPUs (AMD EPYC)."]}